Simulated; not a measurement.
{"formula": "La3SbS6", "space_group": "Cmc2_1", "property": "point defect", "of": {"defect": "Zr on La's site", "site": ["La", "8b", 0.186, 0.3979, 0.0814]}, "method": {"name": "r²SCAN+rVV10 supercell at one k-point, searched from several starting structures in PBEsol, corrected for its size, and set against HSE06's band edges", "program": "VASP 6.6.1, with our DFT code for the band edges and the permittivity, and pydefect 0.10.1 for the correction"}, "notes": ["Charges from +1 to −1 were calculated, in a supercell of 60 atoms whose images lie 11.3 Å apart. There, at one mean-value k-point, away from Γ, VASP relaxed twelve defect structures with PBEsol, and then, with r²SCAN+rVV10, the best at each charge that the defect held. A relaxation stops, often at its first step in the second functional, once it is predicted to gain under 4 meV more in the first or 8 meV in the second, and that gain is counted. One that runs out of steps may have up to 50 meV left. The size correction (after Kumagai and Oba) uses a static permittivity of 14 to 35 by axis. Of two sites it is on the one that is lowest at a charge of +1, by 0.32 eV in PBEsol. Its other charges were started only there, and on another site its levels may differ.", "Where Zr has a partly filled d or f shell, its levels are less sure, since r²SCAN misplaces such a shell. Much of the conduction-band bottom lies on La, whose 4f levels r²SCAN+rVV10 misplaces, so the defect's levels are less sure than usual.", "Only the nearest neighbours are listed, so longer bonds may be left out.", "The remaining notes are on the crystal's structure and ground state.", "The gap in r²SCAN+rVV10 is typically 20 to 30% too narrow, by our tests."], "caution": "Some of these results are doubtful; see the notes after them.", "values": {"host_band_gap_eV": 1.99, "stable_charges": null, "transition_levels": [{"charges": "+1/0", "above_valence_band_eV": null, "below_conduction_band_eV": null}, {"charges": "0/-1", "above_valence_band_eV": null, "below_conduction_band_eV": null}], "formation_energy_with_fermi_level_at_valence_band_top_eV": {"+1": 0.03, "0": null, "-1": 3.0}, "formation_energy_with_fermi_level_in_mid_gap_eV": null, "growth_for_these_energies": {"favours_the_defect": "most", "chemical_potentials_from_elements_at_0_K_eV": {"Zr": -4.89, "La": -5.55}, "in_equilibrium_with": ["the phases into which the crystal would decompose, in its place", "elemental Sb", "solid La₂S₃ from the Materials Project", "solid Sb₂S₃ from the Materials Project", "solid La₂ZrS₅ from the Materials Project"]}, "unpaired_electrons": {"+1": 0, "0": 1, "-1": 0}}, "structure": {"cell": {"a": 11.065, "b": 13.846, "c": 7.078}, "sites": [["La", "4a", 0, 0.0998, 0], ["La", "8b", 0.186, 0.3979, 0.0814], ["Sb", "4a", 0, 0.326, 0.6091], ["S", "4a", 0, 0.2699, 0.2306], ["S", "4a", 0, 0.4849, 0.8358], ["S", "8b", 0.162, 0.2412, 0.7846], ["S", "8b", 0.1638, 0.024, 0.2892]], "relaxed_in": "r²SCAN+rVV10", "starting_structure": "a calculated one from the Alexandria database"}, "ground_state": {"method": "r²SCAN+rVV10", "program": "our DFT code", "energy_above_hull_meV_per_atom": 49, "magnetic_order": "none"}, "notes_on_the_results": {"notes": ["Aligned by the mean electrostatic potential, HSE06's valence-band top lies 0.20 eV below r²SCAN+rVV10's, and its conduction-band bottom 0.27 eV above r²SCAN+rVV10's, whose gap is 1.52 eV with the supercell's settings. These values leave out spin–orbit coupling, which narrows the ground state's gap by 0.02 eV. Unless it is said below, a deep level stays put while those edges move, so its depth changes by that edge's shift.", "The charges' crossing (+1/−1) lies 1.49 eV above the valence-band top.", "At a charge of +1, it has 6 S at 2.50 to 2.78 Å, where La had 7 S at 2.82 to 3.18 Å (of which 1 S is now 3.84 Å away), and lies 0.3 Å off the site. At a charge of −1, it has 6 S at 2.43 to 2.85 Å, where La had 7 S at 2.82 to 3.18 Å (of which 1 S is now 3.75 Å away), and lies 0.3 Å off the site. At a charge of 0 the defect has the localised electron. 40% of its orbital is on one Sb, with 14% on one S nearby. The Sb's 4 bonds to S, of 2.49 to 2.87 Å, change by between −0.05 and +0.72 Å. The Sb moves 0.54 Å relative to those neighbours. A bond breaks between one S and one Sb, which part from 2.52 to 3.24 Å.", "These energies put the crystal 49 meV per atom above its competing phases of other formulas, so it is taken as level with them, which narrows the chemical potentials' range or fixes them.", "The following capture's numbers are only for information, and aren't settled, since the energy of one of its two charges isn't. At a charge of 0 the defect can capture a hole from the valence-band top, which frees 1.30 eV. The atoms then move, by 6.4 amu^½ Å in mass-weighted distance, and give 1.01 eV to phonons, so the emission peaks at 0.29 eV. Of that relaxation, 0.15 eV is the correction for the cell's size, mostly for the ions' polarisation beyond it. The motion and its forces are only those within the cell. By the forces that set off that motion, the phonons' mean energy is 16 meV, and so the Huang–Rhys factor is 64. That makes the band 0.30 eV wide at half its height in the cold, and 0.55 eV at 300 K. The two states' parabolas cross 0.02 eV up, which is the classical barrier to capture without light. Any error in HSE06's gap passes into these energies.", "At a charge of 0 the electron is loosely trapped. In our tests such ones came out up to 1.1 eV deeper than in HSE06, so that charge's energy and levels aren't settled. That charge may be the lowest in mid-gap, so the energy there isn't settled.", "These numbers aren't settled, and are only for information. The charges that came out stable are +1, 0 and −1. With the Fermi level at the valence-band top, the formation energy came out at 1.33 eV at a charge of 0. A localised carrier's energy is from an orbital of the distorted cell without it, and moves with its band edge from r²SCAN to HSE06. Counted from the valence-band top, the runs put the level (+1/0) at 1.30 eV and the level (0/−1) at 1.67 eV. In mid-gap the formation energy came out at 1.02 eV."], "on_the_method": {"known_error": "Twenty donors' levels were 0.15 eV from measured ones on average, but the seven deeper than 0.1 eV were 0.4 off and the worst 1.4; formation energies were 0.5 eV off for Schottky and Frenkel pairs, nearly all in halides, and a like calculation of neutral oxygen vacancies was 0.8 eV off."}}, "run_times": {"this_property": ["Our DFT code, r²SCAN single point (20 atoms, 16 k-points): 22 s on 4 vCPUs (AMD EPYC).", "Our DFT code, r²SCAN single point (20 atoms, 90 k-points): 33 s on 16 vCPUs (Intel Xeon).", "Our DFT code, r²SCAN single point with band energies, 2 runs (20 atoms, 16 k-points): 20 s (bands at 40 k-points) and 33 s (bands at 48 k-points) on 16 vCPUs (AMD EPYC).", "Our DFT code, HSE06 single point with band energies (20 atoms, 16 k-points, bands at 4 k-points): 3.6 min on 16 vCPUs (AMD EPYC).", "Our DFT code, r²SCAN single point with band energies (20 atoms, 36 k-points, bands at 4 k-points): 49 s on 4 vCPUs (Intel Xeon).", "Our DFT code, r²SCAN DFPT Γ-point phonons, permittivity and Born charges with their ground state (20 atoms, 32 k-points, further k-points of its own for the field's response): 68 s on 16 vCPUs (AMD EPYC).", "pydefect, finite-size charge corrections, 17 runs: 2 to 4 s each on 4 vCPUs (AMD EPYC), summing to 39 s.", "Its runs, timed or not, include those on the perfect crystal, and any on an element, but not those behind its hull of competing phases."]}}